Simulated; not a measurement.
{"formula": "CsRb2BP2", "space_group": "C2/c", "property": "electric field gradients and quadrupole couplings", "method": {"name": "r²SCAN+rVV10", "program": "dft", "known_error": "In our tests on 74 crystals, 83 quadrupole couplings of various elements lay typically 10% from the measured ones, and within 25% four times in five, though small ones can be far off."}, "notes": ["The gradients are for atoms at rest. Vzz is the tensor's principal value of largest size. A coupling is the size of eQVzz/h, for the isotope's tabulated quadrupole moment Q (Stone, IAEA, INDC(NDS)-0833, 2021).", "The remaining notes are on the crystal's structure and ground state.", "The gap in r²SCAN+rVV10 is typically 20 to 30% too narrow, by our tests."], "values": {"sites": {"Cs": {"Vzz_1e21_V_per_m2": 6.06, "asymmetry": 0.7, "isotope": "133Cs", "quadrupole_coupling_size_MHz": 0.503, "highest_NQR_line_MHz": 0.102}, "Rb": {"Vzz_1e21_V_per_m2": 3.23, "asymmetry": 0.22, "isotope": "87Rb", "quadrupole_coupling_size_MHz": 10.4, "highest_NQR_line_MHz": 5.25}, "B": {"Vzz_1e21_V_per_m2": -2.9, "asymmetry": 0.02, "Vzz_axis": "towards a neighbouring P", "isotope": "11B", "quadrupole_coupling_size_MHz": 2.84, "highest_NQR_line_MHz": 1.42}, "P": {"Vzz_1e21_V_per_m2": -2.15, "asymmetry": 0.08}}}, "structure": {"cell": {"a": 9.771, "b": 9.043, "c": 9.609, "beta": 110.28}, "sites": [["Cs", "4e", 0, 0.1633, 0.25], ["Rb", "8f", 0.2107, 0.4498, 0.9836], ["B", "4e", 0, 0.7769, 0.25], ["P", "8f", 0.1198, 0.225, 0.6478]], "relaxed_in": "r²SCAN+rVV10", "starting_structure": "a calculated one, made by putting other elements into a structure from the Materials Project or the Crystallography Open Database and relaxing it with the learned potential PET-OMat"}, "ground_state": {"method": "r²SCAN+rVV10", "program": "dft", "energy_above_hull_meV_per_atom": 1, "magnetic_order": "none"}, "notes_on_the_results": {"notes": ["By Löwdin's projections, B's p orbital along the axis of Vzz holds 1.00 electrons, and the two across it 0.79 each on average. These counts move charge from anions to cations, so they compare only between sites with like neighbours, and to about 0.03 electron. In our tests such counts followed large changes of a gradient, but not always those of about 10%."]}, "run_times": {"this_property": ["r²SCAN+rVV10 single point with electric field gradients (12 atoms, 96 k-points): 11 s on 16 vCPUs (Intel Xeon).", "r²SCAN+rVV10 single point (12 atoms, 96 k-points): 15 s on 16 vCPUs (Intel Xeon).", "Together these used 6.9 vCPU-minutes."]}}